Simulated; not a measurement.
{"formula": "Mg3Hg2Se5", "space_group": "I-4m2", "property": "Seebeck coefficient against doping and temperature", "of": {"carriers": "electrons"}, "method": {"name": "Boltzmann equation at a constant relaxation time, on HSE06's bands with spin–orbit coupling, as our own script fitted them to its levels and r²SCAN's", "program": "The DFT code and BoltzTraP2 26.3.1", "known_error": "In our tests on 16 doped crystals with gaps under 1 eV in r²SCAN, it missed 66 measured coefficients by 20 μV/K in the median, and nine in ten by under 70. Our checks add no k-points between the lines that a note describes, so a value can occasionally be off by several times what they show, above all where many bands cross near an edge, as in a supercell."}, "notes": ["Each mass is that of one parabolic band with as many electrons and the same conductivity or Seebeck coefficient.", "The values without an axis are for grains of all orientations side by side.", "While one sign of carrier conducts, the coefficient depends on how the relaxation time changes with energy, and not on its length. The second set of values has scattering in proportion to the density of states, which in doped crystals missed measurements by more, nearly always falling short, and sometimes had the wrong sign.", "The highest power factor is sought among the dopings of 10¹⁷ to 10²¹ per cm³ that give the coefficient the carriers' own sign, and leave the Fermi level within 0.5 eV of the gap.", "Doping only moves the Fermi level in the static crystal's bands, which is crude at 10²¹ per cm³. Phonon drag and polarons are left out, and whether the crystal can be so doped or so heated isn't calculated.", "The remaining notes are on the crystal's structure and ground state.", "Without spin–orbit coupling, a narrow gap in r²SCAN+rVV10 of a compound of Sb, Te, Hg or Tl can be too wide as well as too narrow."], "caution": "Some of these results are doubtful; see the notes after them.", "structure": {"cell": {"a": 4.264, "c": 29.909}, "sites": [["Mg", "2a", 0, 0, 0], ["Mg", "4e", 0, 0, 0.4035], ["Hg", "4e", 0, 0, 0.1972], ["Se", "2c", 0, 0.5, 0.25], ["Se", "4f", 0, 0.5, 0.0483], ["Se", "4f", 0, 0.5, 0.6441]], "relaxed_in": "r²SCAN+rVV10", "starting_structure": "a calculated one, made by putting other elements into a structure from the Materials Project or the Crystallography Open Database and relaxing it with the learned potential PET-OMat"}, "values": {"net_doping_per_cm3": [1e+18, 1e+19, 1e+20, 1e+21], "seebeck_coefficient_microvolt_per_K": {"300 K": [-259, -99, -26, null], "600 K": [-352, -170, -52, null], "900 K": [-409, -220, -77, null]}, "seebeck_coefficient_with_scattering_by_density_of_states_microvolt_per_K": {"300 K": [-210, -59, 6, null], "600 K": [-293, -114, -3, null], "900 K": [-344, -156, -18, null]}, "seebeck_coefficient_by_axis_microvolt_per_K": {"a": {"300 K": [-260, -100, -32, null], "600 K": [-354, -173, -62, null], "900 K": [-415, -227, -89, null]}, "c": {"300 K": [-258, -96, -5, null], "600 K": [-345, -161, -11, null], "900 K": [-392, -199, -22, null]}}, "conductivity_over_relaxation_time_1e18_per_ohm_m_s": {"300 K": [0.17, 1.5, 9.7, null], "600 K": [0.15, 1.4, 9.3, null], "900 K": [0.13, 1.3, 8.7, null]}, "conductivity_over_relaxation_time_by_axis_1e18_per_ohm_m_s": {"a": {"300 K": [0.18, 1.7, 12, null], "600 K": [0.16, 1.5, 11, null], "900 K": [0.15, 1.4, 11, null]}, "c": {"300 K": [0.14, 1.2, 6.1, null], "600 K": [0.12, 1.1, 5.4, null], "900 K": [0.1, 0.94, 4.7, null]}}, "undoped_seebeck_coefficient_microvolt_per_K": {"900 K": -528}, "undoped_seebeck_coefficient_with_scattering_by_density_of_states_microvolt_per_K": {"900 K": -748}, "undoped_seebeck_coefficient_by_axis_microvolt_per_K": {"a": {"900 K": -453}, "c": {"900 K": -792}}, "undoped_conductivity_over_relaxation_time_1e18_per_ohm_m_s": {"900 K": 0.0012}, "undoped_conductivity_over_relaxation_time_by_axis_1e18_per_ohm_m_s": {"a": {"900 K": 0.0014}, "c": {"900 K": 0.00079}}, "undoped_carriers_of_each_sign_per_cm3": {"900 K": 7600000000000000.0}, "fermi_level_above_the_conduction_band_bottom_eV": {"300 K": [-0.01, 0.09, 0.36, null], "600 K": [-0.08, 0.07, 0.35, null], "900 K": [-0.18, 0.02, 0.33, null]}, "conductivity_mass_in_electron_masses": {"300 K": [0.17, 0.19, 0.29, null], "600 K": [0.19, 0.2, 0.3, null], "900 K": [0.21, 0.22, 0.32, null]}, "seebeck_mass_in_electron_masses": {"300 K": [0.16, 0.16, 0.19, null], "600 K": [0.17, 0.17, 0.19, null], "900 K": [0.17, 0.18, 0.19, null]}, "highest_power_factor_over_relaxation_time_1e10_W_per_m_K2_s": {"300 K": 1.5, "600 K": 4.1, "900 K": 6.9}, "doping_at_that_power_factor_per_cm3": {"300 K": 5e+18, "600 K": 2e+19, "900 K": 3e+19}, "seebeck_coefficient_at_that_power_factor_microvolt_per_K": {"300 K": -137, "600 K": -141, "900 K": -149}, "gap_of_these_bands_eV": 1.35}, "ground_state": {"method": "r²SCAN+rVV10", "program": "dft", "energy_above_hull_meV_per_atom": 32, "magnetic_order": "none"}, "notes_on_the_results": {"notes": ["The bands are r²SCAN's, corrected by a fit to HSE06's own levels at 36 k-points. Near the edges the fit misses a point that is left out of it by about 3 meV, on average.", "The bands have a gap of 1.35 eV, against a gap of 0.94 eV in r²SCAN with spin–orbit coupling.", "The sums count the calculated bands' states within 1.2 eV of the band edges, with BoltzTraP2's limit on the Fermi function's argument (fd._FD_XMAX) set to 60. For the second set, our script finds the mean squared velocity at each energy in bins of 0.005 meV, on up to eight randomly shifted k-meshes.", "BoltzTraP2 interpolated the bands from 334 k-points that symmetry leaves distinct, and misses further points near the edges by about 1 meV. The crystal's lattice planes lie up to 15.0 Å apart, so each k-point near a band edge was put on a line of 16 across the zone, at right angles to those planes. As a check, the sums were repeated with lines of half as many, and with a Fourier series that is smoother from one line to the next, each time with other random shifts. That changes the given tables of Seebeck coefficients and conductivities by 1% or less, with a coefficient's size taken as at least 86 μV/K and at most 500.", "The undoped values hang on the gap, and the coefficient above all on the assumption that electrons and holes have the same relaxation time. At 900 K they hold only for a perfect crystal, since a real one's defects can outnumber so few carriers. At 300 and 600 K so few carriers cross the gap that they aren't given.", "A null Seebeck coefficient at one doping is where the Fermi level would lie over 0.5 eV beyond the gap, which wasn't calculated."]}, "run_times": {"this_property": ["r²SCAN single point, 2 runs (10 atoms): 10 s (49 k-points) and 17 s (144 k-points) on 4 vCPUs (AMD EPYC).", "r²SCAN single point with band energies, 4 runs (10 atoms, 49 k-points): from 10 s (bands at 3 k-points) to 15 s (bands at 33 k-points) on 4 vCPUs (AMD EPYC), summing to 49 s.", "r²SCAN+SOC single point with band energies, 8 runs (10 atoms, 49 k-points): from 16 s (bands at 7 k-points) to 55 s (bands at 74 k-points) on 16 vCPUs, summing to 5.1 min.", "Gaussian-process model of a hybrid's correction to the bands, 3 runs: 2 s each on 4 vCPUs (AMD EPYC), summing to 6 s.", "HSE06+SOC single point with band energies, 4 runs (10 atoms, 25 k-points, light settings): from 1.7 min (bands at 6 k-points) to 2.4 min (bands at 9 k-points) on 32 vCPUs (AMD EPYC), summing to 7.8 min.", "BoltzTraP2, band interpolation and Boltzmann transport, 3 runs (10 atoms, 12 bands): from 14 s to 19 s (both of those: 334 irreducible k-points) on 4 vCPUs (AMD EPYC), summing to 48 s.", "Together these used 5.7 vCPU-hours."]}}